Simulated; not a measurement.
{"series": "The ions of MI(CO)4, in the gas", "what_changes": "the central atom, M", "about": "These values are gathered from the members' own records, and the series may have further members that aren't given here. A pair of members is compared in the methods that have both. The methods disagree on it if two put it in opposite orders, each by more than any stated margin, and it's otherwise too close to tell if one is within that margin. Signs are counted likewise. A percentage is null where the mean size is within the margin. Agreement between methods doesn't show that they're right.", "quantities": [{"quantity": "the vertical ionisation energy, in eV", "methods_and_checks": ["Single points in PySCF, in a triple-zeta basis with diffuse functions (quadruple zeta for CCSD(T)), on ωB97X-D3(BJ) structures, with a shared spin–orbit shift and, unless the value is vertical, zero-point energy. A member may never have been made. The check that follows covers only the members that are marked as within it. On 24 measured vertical ionisation energies of transition metals' compounds (d⁰ and d¹⁰ halides and oxides, metallocenes and two carbonyls), ωB97M-V is off by a mean of 0.22 eV (2.3%), which passes the limit of 5% that was set beforehand, as do its trends."], "members": [{"member": "MnI(CO)4", "note": "The double hybrid lies 0.71 eV outside the other functionals' range for this value. Either side may be wrong, as where one determinant describes a species badly.", "ωB97M-V": 8.65, "PBE0-D3(BJ)": 8.56, "r²SCAN-D4": 8.6, "B2GP-PLYP-D3(BJ)": 9.35}, {"member": "FeI(CO)4", "ωB97M-V": 8.06, "PBE0-D3(BJ)": 8.2, "r²SCAN-D4": 8.2, "B2GP-PLYP-D3(BJ)": 8.8}, {"member": "RuI(CO)4", "ωB97M-V": 7.69, "PBE0-D3(BJ)": 7.73, "r²SCAN-D4": 7.73, "B2GP-PLYP-D3(BJ)": 7.7}], "agreement": {"margin": 0.05, "all methods": {"on_each_member's_sign": {"agree": 3, "disagree": 0}, "on_each_pair's_order": {"agree": 3, "disagree": 0}}, "PBE0-D3(BJ) against ωB97M-V": {"on_each_member's_sign": {"agree": 3, "disagree": 0}, "on_each_pair's_order": {"agree": 3, "disagree": 0}, "mean_difference": 0.03, "mean_absolute_difference_as_percent_of_the_mean_size": 1.1, "mean_absolute_difference_in_changes_between_members_as_percent_of_their_mean_size": 24.0}, "r²SCAN-D4 against ωB97M-V": {"on_each_member's_sign": {"agree": 3, "disagree": 0}, "on_each_pair's_order": {"agree": 3, "disagree": 0}, "mean_difference": 0.0433, "mean_absolute_difference_as_percent_of_the_mean_size": 0.9, "mean_absolute_difference_in_changes_between_members_as_percent_of_their_mean_size": 19.8}, "B2GP-PLYP-D3(BJ) against ωB97M-V": {"on_each_member's_sign": {"agree": 3, "disagree": 0}, "on_each_pair's_order": {"agree": 3, "disagree": 0}, "mean_difference": 0.483, "mean_absolute_difference_as_percent_of_the_mean_size": 5.9, "mean_absolute_difference_in_changes_between_members_as_percent_of_their_mean_size": 76.0}}}, {"quantity": "the adiabatic ionisation energy, in eV", "methods_and_checks": ["Single points in PySCF, in a triple-zeta basis with diffuse functions (quadruple zeta for CCSD(T)), on ωB97X-D3(BJ) structures, with a shared spin–orbit shift and, unless the value is vertical, zero-point energy. A member may never have been made. Each ion has the lowest form that any start reached. Other isomers weren't searched for, and may lie lower. The check that follows covers only the members that are marked as within it. On 23 measured adiabatic ionisation energies of transition metals' compounds (small oxides, carbonyls, Cp compounds and three monofluorides), ωB97M-V is off by a mean of 0.22 eV (2.9%), which passes the limit of 5% that was set beforehand, as do its trends."], "members": [{"member": "MnI(CO)4", "note": "The methods disagree on the spin of MnI(CO)4⁺: the quartet is lower in r²SCAN-D4, by up to 0.66 eV. The relaxed MnI(CO)4⁺ is taken as the sextet in every method. ωB97M-V lies 0.60 eV outside the other functionals' range for this value, so the main value is unsure. In smaller compounds of transition metals where it did so, CCSD(T) usually lay towards the others. Its own record has more doubts.", "ωB97M-V": 7.39, "PBE0-D3(BJ)": 7.99, "B2GP-PLYP-D3(BJ)": 8.71}, {"member": "FeI(CO)4", "ωB97M-V": 7.88, "PBE0-D3(BJ)": 8.1, "r²SCAN-D4": 8.21, "B2GP-PLYP-D3(BJ)": 8.76}, {"member": "RuI(CO)4", "ωB97M-V": 7.45, "PBE0-D3(BJ)": 7.53, "r²SCAN-D4": 7.61, "B2GP-PLYP-D3(BJ)": 7.51}]}, {"quantity": "the adiabatic electron affinity, in eV", "methods_and_checks": ["Single points in PySCF, in a triple-zeta basis with diffuse functions (quadruple zeta for CCSD(T)), on ωB97X-D3(BJ) structures, with a shared spin–orbit shift and, unless the value is vertical, zero-point energy. A member may never have been made. Each ion has the lowest form that any start reached. Other isomers weren't searched for, and may lie lower. The check that follows covers only the members that are marked as within it. On 36 measured adiabatic electron affinities of transition metals' compounds (mostly oxides and carbonyls, with only two halides), ωB97M-V is off by a mean of 0.20 eV (9.8%), which passes the limit of 12% that was set beforehand, as do its trends."], "members": [{"member": "MnI(CO)4", "note": "In the reference determinant of B2GP-PLYP-D3(BJ), MnI(CO)4⁻ is a mixture of spins (⟨S²⟩ is 1.31, against 0.75 for a pure doublet), which makes B2GP-PLYP-D3(BJ) less sure.", "ωB97M-V": 2.3, "PBE0-D3(BJ)": 2.58, "r²SCAN-D4": 2.74, "B2GP-PLYP-D3(BJ)": 2.2}, {"member": "FeI(CO)4", "note": "The double hybrid lies 1.12 eV outside the other functionals' range for this value. Either side may be wrong, as where one determinant describes a species badly.", "ωB97M-V": 2.4, "PBE0-D3(BJ)": 2.59, "r²SCAN-D4": 2.92, "B2GP-PLYP-D3(BJ)": 4.04}, {"member": "RuI(CO)4", "ωB97M-V": 2.68, "PBE0-D3(BJ)": 2.8, "r²SCAN-D4": 2.89, "B2GP-PLYP-D3(BJ)": 3.09}], "agreement": {"margin": 0.05, "all methods": {"on_each_member's_sign": {"agree": 3, "disagree": 0}, "on_each_pair's_order": {"agree": 1, "disagree": 1, "too_close_to_tell": 1}}, "PBE0-D3(BJ) against ωB97M-V": {"on_each_member's_sign": {"agree": 3, "disagree": 0}, "on_each_pair's_order": {"agree": 2, "disagree": 0, "too_close_to_tell": 1}, "mean_difference": 0.197, "mean_absolute_difference_as_percent_of_the_mean_size": 8.0, "mean_absolute_difference_in_changes_between_members_as_percent_of_their_mean_size": 42.1}, "r²SCAN-D4 against ωB97M-V": {"on_each_member's_sign": {"agree": 3, "disagree": 0}, "on_each_pair's_order": {"agree": 2, "disagree": 0, "too_close_to_tell": 1}, "mean_difference": 0.39, "mean_absolute_difference_as_percent_of_the_mean_size": 15.9, "mean_absolute_difference_in_changes_between_members_as_percent_of_their_mean_size": 81.6}, "B2GP-PLYP-D3(BJ) against ωB97M-V": {"on_each_member's_sign": {"agree": 3, "disagree": 0}, "on_each_pair's_order": {"agree": 2, "disagree": 1}, "mean_difference": 0.65, "mean_absolute_difference_as_percent_of_the_mean_size": 29.1, "mean_absolute_difference_in_changes_between_members_as_percent_of_their_mean_size": 457.9}}}, {"quantity": "the peak of the total cross section for ionisation by electrons, in Å²", "methods_and_checks": ["The binary-encounter-Bethe (BEB) model, on PySCF's Hartree–Fock orbitals with its threshold moved to DFT's ionisation energy, or on G₀W₀'s levels from ωB97X-D3(BJ). Both have core potentials beyond Ne. On 1 measured peak cross section of a transition metal's compound, BEB on Hartree–Fock's levels is off by 0.30 Å² (2.0%), but that is too few to judge."], "members": [{"member": "MnI(CO)4", "BEB on Hartree–Fock's levels": 17.4, "BEB on G₀W₀'s levels": 20.4}, {"member": "FeI(CO)4", "BEB on Hartree–Fock's levels": 17.5, "BEB on G₀W₀'s levels": 20.2}, {"member": "RuI(CO)4", "BEB on Hartree–Fock's levels": 19.2, "BEB on G₀W₀'s levels": 22.7}], "agreement": {"BEB on G₀W₀'s levels against BEB on Hartree–Fock's levels": {"on_each_member's_sign": {"agree": 3, "disagree": 0}, "on_each_pair's_order": {"agree": 2, "disagree": 1}, "mean_difference": 3.07, "mean_absolute_difference_as_percent_of_the_mean_size": 17.0, "mean_absolute_difference_in_changes_between_members_as_percent_of_their_mean_size": 44.4}}}, {"quantity": "the mean static electronic polarisability, in Å³", "methods_and_checks": ["ωB97M-V without its VV10 term, in PySCF, with all electrons in x2c-TZVPPall and diffuse functions. The polarisability is the electronic part alone, from the dipole in small static fields. The check that follows covers only the members that are marked as within it. On 16 measured polarisabilities (of hydrides, halides, three metallocenes and OsO4), ωB97M-V is off by a mean of 0.31 Å³ (3.6%), which passes the limit of 6% that was set beforehand, as do its trends."], "members": [{"member": "MnI(CO)4", "ωB97M-V": 18.6}, {"member": "FeI(CO)4", "ωB97M-V": 18.5}, {"member": "RuI(CO)4", "ωB97M-V": 20.0}]}]}